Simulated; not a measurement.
{"series": "Loss of O from MO2 as an atom, in the gas", "what_changes": "the central atom, M", "about": "These values are gathered from the members' own records, and the series may have further members that aren't given here. A pair of members is compared in the methods that have both. The methods disagree on it if two put it in opposite orders, each by more than any stated margin, and it's otherwise too close to tell if one is within that margin. Signs are counted likewise. A percentage is null where the mean size is within the margin. Agreement between methods doesn't show that they're right.", "quantities": [{"quantity": "the reaction's enthalpy at 298 K, in kJ/mol", "methods_and_checks": ["Single points, in Gaussian bases, on PBE0-D3(BJ) structures, with shared vibrational and spin–orbit terms. CCSD(T) is in a triple-zeta basis, with MP2's correction to quadruple zeta. A member may never have been made. The check that follows covers only the members that are marked as within it. On 30 measured transition metals' bond enthalpies (nearly all to F, Cl or methyl, and none of them to Zr or Hf), ωB97M-V is off by a mean of 18 kJ/mol (4.8%), and passes the marks that were set beforehand."], "members": [{"member": "CrO2", "note": "ωB97M-V's reaction energy is 30 kJ/mol below CCSD(T)'s 527 (both electronic), so the main value is unsure. CCSD(T) is unsure for CrO2, whose T1 diagnostic is 0.052. CCSD(T) is unsure for CrO, whose T1 diagnostic is 0.063.", "ωB97M-V": 491.7, "PBE0-D3(BJ)": 481.5, "r²SCAN-D4": 532.8, "ωB97M(2)": 562.5, "CCSD(T)": 521.5}, {"member": "MoO2", "note": "CCSD(T) is unsure for MoO2, whose T1 diagnostic is 0.040.", "ωB97M-V": 614.0, "PBE0-D3(BJ)": 604.7, "r²SCAN-D4": 642.4, "ωB97M(2)": 643.9, "CCSD(T)": 625.9}, {"member": "WO2", "note": "ωB97M-V's reaction energy is 27 kJ/mol below CCSD(T)'s 664 (both electronic), so the main value is unsure. In ωB97M-V, WO2 is a mixture of spins (⟨S²⟩ is 0.44, against 0.00 for a pure singlet), and its energy isn't corrected for that. WO has a degenerate ground state, whose spin–orbit lowering (about 14 kJ/mol to first order) is treated only roughly, and may be missed in part or wholly. Every method shares that error. The methods disagree on the spin of WO: the broken-symmetry singlet (a mixture of spins, with ⟨S²⟩ = 1.00 in ωB97M-V) is lower in r²SCAN-D4. Every value is for the triplet.", "ωB97M-V": 632.4, "PBE0-D3(BJ)": 651.3, "r²SCAN-D4": 706.6, "ωB97M(2)": 666.6, "CCSD(T)": 659.2}, {"member": "RuO2", "note": "The reaction energy by ωB97M(2) lies 51 kJ/mol outside the range of ωB97M-V, PBE0-D3(BJ) and r²SCAN-D4. Either side may be wrong, as where one determinant describes a species badly. RuO has a degenerate ground state, whose spin–orbit lowering (about 12 kJ/mol to first order) is treated only roughly, and may be missed in part or wholly. Every method shares that error. CCSD(T) is unsure for RuO, whose T1 diagnostic is 0.042.", "ωB97M-V": 514.5, "PBE0-D3(BJ)": 489.6, "r²SCAN-D4": 517.9, "ωB97M(2)": 569.2, "CCSD(T)": 532.2}, {"member": "OsO2", "note": "ωB97M-V's reaction energy is 27 kJ/mol below CCSD(T)'s 635 (both electronic), so the main value is unsure. OsO has a degenerate ground state, whose spin–orbit lowering (about 37 kJ/mol to first order) is treated only roughly, and may be missed in part or wholly. Every method shares that error. The methods disagree on the spin of OsO: the broken-symmetry singlet (a mixture of spins, with ⟨S²⟩ = 0.99 in ωB97M-V) is lower in ωB97M(2). Every value is for the quintet. The methods disagree on the spin of OsO: the triplet is lower in ωB97M(2). Every value is for the quintet. CCSD(T) is unsure for OsO2, whose T1 diagnostic is 0.042. The DFT code warned of OsO in CCSD(T) (reference not lowest), so that method's value is less sure.", "ωB97M-V": 595.9, "PBE0-D3(BJ)": 601.4, "r²SCAN-D4": 643.2, "ωB97M(2)": 649.6, "CCSD(T)": 622.5}], "agreement": {"margin": 4.0, "all methods": {"on_each_member's_sign": {"agree": 5, "disagree": 0}, "on_each_pair's_order": {"agree": 8, "disagree": 2}}, "PBE0-D3(BJ) against ωB97M-V": {"on_each_member's_sign": {"agree": 5, "disagree": 0}, "on_each_pair's_order": {"agree": 9, "disagree": 0, "too_close_to_tell": 1}, "mean_difference": -4.0, "mean_absolute_difference_as_percent_of_the_mean_size": 2.4, "mean_absolute_difference_in_changes_between_members_as_percent_of_their_mean_size": 27.1}, "r²SCAN-D4 against ωB97M-V": {"on_each_member's_sign": {"agree": 5, "disagree": 0}, "on_each_pair's_order": {"agree": 8, "disagree": 1, "too_close_to_tell": 1}, "mean_difference": 38.9, "mean_absolute_difference_as_percent_of_the_mean_size": 6.8, "mean_absolute_difference_in_changes_between_members_as_percent_of_their_mean_size": 42.1}, "ωB97M(2) against ωB97M-V": {"on_each_member's_sign": {"agree": 5, "disagree": 0}, "on_each_pair's_order": {"agree": 9, "disagree": 1}, "mean_difference": 48.7, "mean_absolute_difference_as_percent_of_the_mean_size": 8.5, "mean_absolute_difference_in_changes_between_members_as_percent_of_their_mean_size": 26.9}, "CCSD(T) against ωB97M-V": {"on_each_member's_sign": {"agree": 5, "disagree": 0}, "on_each_pair's_order": {"agree": 9, "disagree": 0, "too_close_to_tell": 1}, "mean_difference": 22.6, "mean_absolute_difference_as_percent_of_the_mean_size": 4.0, "mean_absolute_difference_in_changes_between_members_as_percent_of_their_mean_size": 11.8}}}, {"quantity": "the length of the bond that breaks, in Å", "methods_and_checks": ["Relaxed in PBE0-D3(BJ), in the DFT code. On 33 measured gas-phase bond lengths, PBE0-D3(BJ) is off by a mean of 0.009 Å (0.5%), and passes the marks that were set beforehand."], "members": [{"member": "CrO2", "PBE0-D3(BJ)": 1.585}, {"member": "MoO2", "PBE0-D3(BJ)": 1.682}, {"member": "WO2", "PBE0-D3(BJ)": 1.678}, {"member": "RuO2", "PBE0-D3(BJ)": 1.661}, {"member": "OsO2", "PBE0-D3(BJ)": 1.676}]}]}